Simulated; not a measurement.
{"material": "amorphous La₀.₈Y₀.₂O₁.₂₉N₀.₁₄ on GaN", "family": "amorphous insulators on GaN and silicon carbide", "design": {"channel": "GaN", "host": "La", "guest": "Y", "share": 0.2, "nitrogen": 0.1}, "what": "one periodic stack of amorphous La₀.₈Y₀.₂O₁.₂₉N₀.₁₄ and GaN(0001), with two interfaces", "formula": "Ga120La32Y8H18N126O60", "method": "Quenched from the melt with the learned potential PET-MAD, and partly relaxed in r²SCAN with the channel's inner planes held. The barriers use this stack's line-up, HSE06 edges for the channel, and dielectric-dependent PBE0 edges for the vibrating glass. The channel is two mirrored halves, whose backs are capped with hydrogen and face each other across a gap.", "check_against_measurements": {"summary": "Barriers for holes were compared with 18 photoemission values from three groups, mostly of simple oxides on GaN. A change of insulator within one group's values was 0.63 eV off, against 1.03 eV for predicting no change, but among the metal oxides alone it was hardly better than predicting no change. Barriers for electrons failed the same check (1.6 eV off, no better than no change), and oxynitrides, the interface's own dipole and the other properties are unchecked.", "properties": {"barrier for holes": {"bar": "missed, with an error in a change of 0.63 eV, where 0.5 was allowed and predicting no change gives 1.03", "least_change_taken_as_resolved": "0.65 eV"}}, "failed": {"barrier for electrons": "an error in a change of 1.63 eV, against a bar of 0.50 and 1.60 for predicting no change"}}, "known_limit": "Against 12 measured cases on GaN and SiC, ten of this method's conduction edges were within about 0.8 eV, as often high as low. MgO's was about 3 eV too low, and that of an oxide of Al and Ti 1.5 eV too high. So a change in the barrier for electrons between insulators was no better than predicting none.", "caveats": ["By our own rule, a cell is partly crystallised if its cations' strongest Bragg peak is over half a perfect crystal's. Glassy ones have 0.15 to 0.4 of it, and some lie between.", "The hybrid's gaps of these glasses can miss those of real films by about 2 eV either way. Silica's is 9.9 eV against a measured 8.9 (Afanas'ev and Stesmans, 2000), and MgO's barriers on GaN are 2.3 eV for holes and 0.1 for electrons, against a measured 1.2 and 2.8 (Supardan and colleagues, 2019)."], "against_photoemission": "This very pair wasn't compared. In the check's La₂O₃ on GaN, the barrier for holes is 0.97 eV below one group's measured value. Nitrogen moves the valence edge, and this design may miss by another amount.", "quench_ps": 13.8, "partly_crystallised": false, "strongest_bragg_peak_of_the_cations": 0.246, "barriers_ev": {"electrons": 1.061, "holes": -0.381}, "r2scan_gap_at_one_k_point_ev": 1.442, "largest_force_left_ev_angstrom": 0.258, "structure_from_learned_potential": {"lattice_angstrom": [[9.567, 5.524, 0.0], [-9.567, 5.524, 0.0], [0.0, 0.0, 49.173]], "sites_fractional": [["Ga", 0.0069, 0.5032, 0.5746], ["Ga", 0.1737, 0.8451, 0.5713], ["Ga", 0.0053, 0.0028, 0.5676], ["Ga", 0.1835, 0.3337, 0.5688], ["Ga", 0.333, 0.6685, 0.5705], ["Ga", 0.3337, 0.1878, 0.5697], ["Ga", 0.4754, 0.4816, 0.5683], ["Ga", 0.6596, 0.8279, 0.5719], ["Ga", 0.5043, 0.0157, 0.5711], ["Ga", 0.6692, 0.344, 0.5729], ["Ga", 0.8375, 0.6698, 0.5714], ["Ga", 0.8385, 0.1723, 0.5713], ["N", 0.1677, 0.6728, 0.559], ["N", 0.337, 0.0152, 0.5586], ["N", 0.1653, 0.1663, 0.5539], ["N", 0.3313, 0.5088, 0.5543], ["N", 0.4996, 0.8416, 0.559], ["N", 0.5069, 0.3362, 0.5557], ["N", 0.6585, 0.6578, 0.5598], ["N", 0.8299, 0.9978, 0.559], ["N", 0.6742, 0.1781, 0.5586], ["N", 0.8405, 0.5033, 0.5594], ["N", 0.0014, 0.8334, 0.5573], ["N", 0.0103, 0.3374, 0.5598], ["Ga", 0.1662, 0.6668, 0.5187], ["Ga", 0.3336, 0.002, 0.5182], ["Ga", 0.1669, 0.1667, 0.5156], ["Ga", 0.3331, 0.5014, 0.5159], ["Ga", 0.4997, 0.8343, 0.5184], ["Ga", 0.5015, 0.3332, 0.5168], ["Ga", 0.6658, 0.6653, 0.5185], ["Ga", 0.8324, 0.9998, 0.5182], ["Ga", 0.6677, 0.1687, 0.5184], ["Ga", 0.8345, 0.4999, 0.5189], ["Ga", 0.0004, 0.8326, 0.5176], ["Ga", 0.0018, 0.3347, 0.5187], ["N", 0.0, 0.5, 0.5048], ["N", 0.1667, 0.8333, 0.5048], ["N", 0.0, 0.0, 0.5048], ["N", 0.1667, 0.3333, 0.5048], ["N", 0.3333, 0.6667, 0.5048], ["N", 0.3333, 0.1667, 0.5048], ["N", 0.5, 0.5, 0.5048], ["N", 0.6667, 0.8333, 0.5048], ["N", 0.5, 0.0, 0.5048], ["N", 0.6667, 0.3333, 0.5048], ["N", 0.8333, 0.6667, 0.5048], ["N", 0.8333, 0.1667, 0.5048], ["Ga", 0.0, 0.5, 0.465], ["Ga", 0.1667, 0.8333, 0.465], ["Ga", 0.0, 0.0, 0.465], ["Ga", 0.1667, 0.3333, 0.465], ["Ga", 0.3333, 0.6667, 0.465], ["Ga", 0.3333, 0.1667, 0.465], ["Ga", 0.5, 0.5, 0.465], ["Ga", 0.6667, 0.8333, 0.465], ["Ga", 0.5, 0.0, 0.465], ["Ga", 0.6667, 0.3333, 0.465], ["Ga", 0.8333, 0.6667, 0.465], ["Ga", 0.8333, 0.1667, 0.465], ["N", 0.1667, 0.6667, 0.4519], ["N", 0.3333, 1.0, 0.4519], ["N", 0.1667, 0.1667, 0.4519], ["N", 0.3333, 0.5, 0.4519], ["N", 0.5, 0.8333, 0.4519], ["N", 0.5, 0.3333, 0.4519], ["N", 0.6667, 0.6667, 0.4519], ["N", 0.8333, 1.0, 0.4519], ["N", 0.6667, 0.1667, 0.4519], ["N", 0.8333, 0.5, 0.4519], ["N", 0.0, 0.8333, 0.4519], ["N", 1.0, 0.3333, 0.4519], ["Ga", 0.1667, 0.6667, 0.4121], ["Ga", 0.3333, 1.0, 0.4121], ["Ga", 0.1667, 0.1667, 0.4121], ["Ga", 0.3333, 0.5, 0.4121], ["Ga", 0.5, 0.8333, 0.4121], ["Ga", 0.5, 0.3333, 0.4121], ["Ga", 0.6667, 0.6667, 0.4121], ["Ga", 0.8333, 1.0, 0.4121], ["Ga", 0.6667, 0.1667, 0.4121], ["Ga", 0.8333, 0.5, 0.4121], ["Ga", 0.0, 0.8333, 0.4121], ["Ga", 1.0, 0.3333, 0.4121], ["N", 0.0, 0.5, 0.3991], ["N", 0.1667, 0.8333, 0.3991], ["N", 0.0, 0.0, 0.3991], ["N", 0.1667, 0.3333, 0.3991], ["N", 0.3333, 0.6667, 0.3991], ["N", 0.3333, 0.1667, 0.3991], ["N", 0.5, 0.5, 0.3991], ["N", 0.6667, 0.8333, 0.3991], ["N", 0.5, 0.0, 0.3991], ["N", 0.6667, 0.3333, 0.3991], ["N", 0.8333, 0.6667, 0.3991], ["N", 0.8333, 0.1667, 0.3991], ["Ga", 0.0, 0.5, 0.3593], ["Ga", 0.1667, 0.8333, 0.3593], ["Ga", 0.0, 0.0, 0.3593], ["Ga", 0.1667, 0.3333, 0.3593], ["Ga", 0.3333, 0.6667, 0.3593], ["Ga", 0.3333, 0.1667, 0.3593], ["Ga", 0.5, 0.5, 0.3593], ["Ga", 0.6667, 0.8333, 0.3593], ["Ga", 0.5, 0.0, 0.3593], ["Ga", 0.6667, 0.3333, 0.3593], ["Ga", 0.8333, 0.6667, 0.3593], ["Ga", 0.8333, 0.1667, 0.3593], ["N", 0.1667, 0.6667, 0.3463], ["N", 0.3333, 1.0, 0.3463], ["N", 0.1667, 0.1667, 0.3463], ["N", 0.3333, 0.5, 0.3463], ["N", 0.5, 0.8333, 0.3463], ["N", 0.5, 0.3333, 0.3463], ["N", 0.6667, 0.6667, 0.3463], ["N", 0.8333, 1.0, 0.3463], ["N", 0.6667, 0.1667, 0.3463], ["N", 0.8333, 0.5, 0.3463], ["N", 0.0, 0.8333, 0.3463], ["N", 1.0, 0.3333, 0.3463], ["H", 0.3333, 1.0, 0.3256], ["H", 0.1667, 0.1667, 0.3256], ["H", 0.3333, 0.5, 0.3256], ["H", 0.5, 0.8333, 0.3256], ["H", 0.6667, 0.6667, 0.3256], ["H", 0.6667, 0.1667, 0.3256], ["H", 0.8333, 0.5, 0.3256], ["H", 0.0, 0.8333, 0.3256], ["H", 1.0, 0.3333, 0.3256], ["Ga", 0.0039, 0.4911, 0.9981], ["Ga", 0.1612, 0.824, 0.0007], ["Ga", 0.0032, 0.9952, 0.999], ["Ga", 0.1785, 0.3294, 0.9976], ["Ga", 0.3297, 0.6621, 0.0022], ["Ga", 0.3323, 0.1634, 0.0082], ["Ga", 0.4965, 0.4989, 0.0093], ["Ga", 0.6572, 0.8252, 0.9999], ["Ga", 0.4972, 0.9957, 0.9974], ["Ga", 0.6717, 0.3325, 0.9986], ["Ga", 0.8299, 0.6619, 0.9967], ["Ga", 0.8341, 0.1601, 0.9972], ["N", 0.162, 0.6599, 0.0139], ["N", 0.332, 0.9955, 0.0129], ["N", 0.1653, 0.162, 0.0141], ["N", 0.3301, 0.4955, 0.0156], ["N", 0.4964, 0.8328, 0.0135], ["N", 0.5016, 0.3315, 0.0134], ["N", 0.6671, 0.6632, 0.0134], ["N", 0.8317, 0.9921, 0.0115], ["N", 0.6659, 0.1626, 0.0114], ["N", 0.8369, 0.4982, 0.0115], ["N", 0.9946, 0.8263, 0.0126], ["N", 0.0049, 0.3243, 0.0111], ["Ga", 0.165, 0.665, 0.0531], ["Ga", 0.3335, 0.9966, 0.0535], ["Ga", 0.1638, 0.1664, 0.0538], ["Ga", 0.3302, 0.4993, 0.0547], ["Ga", 0.5, 0.8339, 0.0529], ["Ga", 0.5024, 0.333, 0.0547], ["Ga", 0.6704, 0.6696, 0.0536], ["Ga", 0.8335, 0.9999, 0.0518], ["Ga", 0.6671, 0.1656, 0.0517], ["Ga", 0.8351, 0.5008, 0.0516], ["Ga", 0.9988, 0.8324, 0.0523], ["Ga", 0.0002, 0.3321, 0.0515], ["N", 0.0, 0.5, 0.0658], ["N", 0.1667, 0.8333, 0.0658], ["N", 0.0, 0.0, 0.0658], ["N", 0.1667, 0.3333, 0.0658], ["N", 0.3333, 0.6667, 0.0658], ["N", 0.3333, 0.1667, 0.0658], ["N", 0.5, 0.5, 0.0658], ["N", 0.6667, 0.8333, 0.0658], ["N", 0.5, 0.0, 0.0658], ["N", 0.6667, 0.3333, 0.0658], ["N", 0.8333, 0.6667, 0.0658], ["N", 0.8333, 0.1667, 0.0658], ["Ga", 0.0, 0.5, 0.1056], ["Ga", 0.1667, 0.8333, 0.1056], ["Ga", 0.0, 0.0, 0.1056], ["Ga", 0.1667, 0.3333, 0.1056], ["Ga", 0.3333, 0.6667, 0.1056], ["Ga", 0.3333, 0.1667, 0.1056], ["Ga", 0.5, 0.5, 0.1056], ["Ga", 0.6667, 0.8333, 0.1056], ["Ga", 0.5, 0.0, 0.1056], ["Ga", 0.6667, 0.3333, 0.1056], ["Ga", 0.8333, 0.6667, 0.1056], ["Ga", 0.8333, 0.1667, 0.1056], ["N", 0.1667, 0.6667, 0.1187], ["N", 0.3333, 1.0, 0.1187], ["N", 0.1667, 0.1667, 0.1187], ["N", 0.3333, 0.5, 0.1187], ["N", 0.5, 0.8333, 0.1187], ["N", 0.5, 0.3333, 0.1187], ["N", 0.6667, 0.6667, 0.1187], ["N", 0.8333, 1.0, 0.1187], ["N", 0.6667, 0.1667, 0.1187], ["N", 0.8333, 0.5, 0.1187], ["N", 0.0, 0.8333, 0.1187], ["N", 1.0, 0.3333, 0.1187], ["Ga", 0.1667, 0.6667, 0.1585], ["Ga", 0.3333, 1.0, 0.1585], ["Ga", 0.1667, 0.1667, 0.1585], ["Ga", 0.3333, 0.5, 0.1585], ["Ga", 0.5, 0.8333, 0.1585], ["Ga", 0.5, 0.3333, 0.1585], ["Ga", 0.6667, 0.6667, 0.1585], ["Ga", 0.8333, 1.0, 0.1585], ["Ga", 0.6667, 0.1667, 0.1585], ["Ga", 0.8333, 0.5, 0.1585], ["Ga", 0.0, 0.8333, 0.1585], ["Ga", 1.0, 0.3333, 0.1585], ["N", 0.0, 0.5, 0.1715], ["N", 0.1667, 0.8333, 0.1715], ["N", 0.0, 0.0, 0.1715], ["N", 0.1667, 0.3333, 0.1715], ["N", 0.3333, 0.6667, 0.1715], ["N", 0.3333, 0.1667, 0.1715], ["N", 0.5, 0.5, 0.1715], ["N", 0.6667, 0.8333, 0.1715], ["N", 0.5, 0.0, 0.1715], ["N", 0.6667, 0.3333, 0.1715], ["N", 0.8333, 0.6667, 0.1715], ["N", 0.8333, 0.1667, 0.1715], ["Ga", 0.0, 0.5, 0.2113], ["Ga", 0.1667, 0.8333, 0.2113], ["Ga", 0.0, 0.0, 0.2113], ["Ga", 0.1667, 0.3333, 0.2113], ["Ga", 0.3333, 0.6667, 0.2113], ["Ga", 0.3333, 0.1667, 0.2113], ["Ga", 0.5, 0.5, 0.2113], ["Ga", 0.6667, 0.8333, 0.2113], ["Ga", 0.5, 0.0, 0.2113], ["Ga", 0.6667, 0.3333, 0.2113], ["Ga", 0.8333, 0.6667, 0.2113], ["Ga", 0.8333, 0.1667, 0.2113], ["N", 0.1667, 0.6667, 0.2243], ["N", 0.3333, 1.0, 0.2243], ["N", 0.1667, 0.1667, 0.2243], ["N", 0.3333, 0.5, 0.2243], ["N", 0.5, 0.8333, 0.2243], ["N", 0.5, 0.3333, 0.2243], ["N", 0.6667, 0.6667, 0.2243], ["N", 0.8333, 1.0, 0.2243], ["N", 0.6667, 0.1667, 0.2243], ["N", 0.8333, 0.5, 0.2243], ["N", 0.0, 0.8333, 0.2243], ["N", 1.0, 0.3333, 0.2243], ["H", 0.3333, 1.0, 0.245], ["H", 0.1667, 0.1667, 0.245], ["H", 0.3333, 0.5, 0.245], ["H", 0.5, 0.8333, 0.245], ["H", 0.6667, 0.6667, 0.245], ["H", 0.6667, 0.1667, 0.245], ["H", 0.8333, 0.5, 0.245], ["H", 0.0, 0.8333, 0.245], ["H", 1.0, 0.3333, 0.245], ["N", 0.115, 0.8952, 0.9024], ["O", 0.1572, 0.8219, 0.9638], ["O", 0.8156, 0.1343, 0.9601], ["O", 0.8078, 0.0848, 0.7628], ["La", 0.2197, 0.0909, 0.6362], ["La", 0.9369, 0.3641, 0.8666], ["O", 0.615, 0.5015, 0.896], ["La", 0.1591, 0.2675, 0.6973], ["O", 0.4548, 0.5551, 0.8059], ["O", 0.1769, 0.4796, 0.7864], ["O", 0.7027, 0.3023, 0.7469], ["La", 0.0385, 0.7107, 0.6352], ["O", 0.6814, 0.9426, 0.8147], ["O", 0.4213, 0.7498, 0.8625], ["N", 0.383, 0.1613, 0.7932], ["O", 0.6504, 0.3646, 0.6107], ["O", 0.3168, 0.1663, 0.6865], ["O", 0.3134, 0.4412, 0.7359], ["Y", 0.8809, 0.1393, 0.8075], ["O", 0.196, 0.8699, 0.6088], ["La", 0.9687, 0.9851, 0.7529], ["La", 0.2976, 0.9343, 0.7667], ["O", 0.0723, 0.6703, 0.7595], ["O", 0.8536, 0.32, 0.8176], ["Y", 0.1902, 0.5585, 0.7466], ["O", 0.0458, 0.0341, 0.604], ["La", 0.302, 0.352, 0.7803], ["O", 0.4181, 0.5674, 0.9184], ["O", 0.318, 0.6306, 0.9667], ["O", 0.5987, 0.4645, 0.7202], ["La", 0.6562, 0.1686, 0.9328], ["O", 0.7019, 0.2207, 0.8837], ["O", 0.9295, 0.081, 0.7112], ["La", 0.5339, 0.2841, 0.873], ["O", 0.9256, 0.1421, 0.8525], ["O", 0.8439, 0.1768, 0.6095], ["N", 0.5995, 0.784, 0.716], ["O", 0.4536, 0.2252, 0.92], ["O", 0.0884, 0.2066, 0.6513], ["La", 0.8214, 0.9404, 0.9398], ["La", 0.6926, 0.2098, 0.6361], ["La", 0.8194, 0.8513, 0.6884], ["O", 0.6272, 0.9492, 0.9138], ["O", 0.8413, 0.6817, 0.6096], ["Y", 0.4894, 0.5617, 0.7018], ["O", 0.0343, 0.0119, 0.9621], ["O", 0.2552, 0.339, 0.9634], ["O", 0.6715, 0.1989, 0.6908], ["O", 0.6583, 0.717, 0.8587], ["O", 0.6493, 0.8064, 0.6099], ["O", 0.3803, 0.7658, 0.7678], ["La", 0.1853, 0.9253, 0.6989], ["O", 0.1819, 0.0326, 0.7427], ["O", 0.0932, 0.3298, 0.8991], ["La", 0.0078, 0.6003, 0.8067], ["O", 0.9571, 0.5718, 0.8894], ["Y", 0.5307, 0.242, 0.7147], ["La", 0.8614, 0.996, 0.6286], ["O", 0.8601, 0.9298, 0.8926], ["La", 0.188, 0.4299, 0.6307], ["La", 0.0792, 0.1279, 0.883], ["O", 0.4715, 0.9854, 0.9599], ["La", 0.3416, 0.6833, 0.8145], ["La", 0.2048, 0.0453, 0.8223], ["La", 0.7003, 0.6461, 0.8143], ["La", 0.8173, 0.5849, 0.7425], ["O", 0.6521, 0.9779, 0.6533], ["O", 0.6246, 0.7956, 0.9633], ["La", 0.8555, 0.7159, 0.879], ["O", 0.0245, 0.5056, 0.6128], ["N", 0.3273, 0.3409, 0.5979], ["La", 0.1998, 0.7491, 0.8763], ["O", 0.6241, 0.4166, 0.8345], ["O", 0.7839, 0.523, 0.7873], ["Y", 0.4456, 0.8441, 0.6293], ["O", 0.5149, 0.0404, 0.609], ["O", 0.9357, 0.8019, 0.7192], ["N", 0.3154, 0.8336, 0.6671], ["O", 0.2302, 0.6761, 0.9167], ["La", 0.5435, 0.4538, 0.94], ["O", 0.0786, 0.1318, 0.795], ["La", 0.4419, 0.5564, 0.874], ["La", 0.6166, 0.5739, 0.6244], ["Y", 0.8284, 0.2188, 0.7264], ["La", 0.9972, 0.6451, 0.9367], ["La", 0.519, 0.929, 0.694], ["O", 0.6516, 0.3387, 0.962], ["La", 0.6808, 0.9425, 0.8659], ["O", 0.2886, 0.2025, 0.8587], ["O", 0.8048, 0.6541, 0.9593], ["O", 0.654, 0.6348, 0.6671], ["Y", 0.4463, 0.7854, 0.9375], ["O", 0.1307, 0.5645, 0.8434], ["O", 0.016, 0.4764, 0.9607], ["La", 0.2371, 0.0234, 0.9391], ["O", 0.3405, 0.6429, 0.6081], ["O", 0.4216, 0.0138, 0.726], ["N", 0.0352, 0.904, 0.6609], ["O", 0.3104, 0.4727, 0.6715], ["La", 0.6182, 0.8429, 0.7633], ["O", 0.7791, 0.7656, 0.7703], ["O", 0.9318, 0.7334, 0.835], ["La", 0.6427, 0.2881, 0.7965], ["O", 0.0329, 0.3883, 0.7207], ["O", 0.2308, 0.8386, 0.8134], ["Y", 0.1908, 0.4628, 0.937]]}, "structure_after_r2scan": {"lattice_angstrom": [[9.567, 5.524, 0.0], [-9.567, 5.524, 0.0], [0.0, 0.0, 49.173]], "sites_fractional": [["Ga", 0.0072, 0.5058, 0.5749], ["Ga", 0.1735, 0.8427, 0.571], ["Ga", 0.0033, 0.003, 0.5682], ["Ga", 0.1833, 0.3333, 0.5695], ["Ga", 0.3361, 0.6705, 0.5706], ["Ga", 0.334, 0.1866, 0.5696], ["Ga", 0.4755, 0.4808, 0.5683], ["Ga", 0.6636, 0.8311, 0.5717], ["Ga", 0.5042, 0.018, 0.5706], ["Ga", 0.6684, 0.3446, 0.573], ["Ga", 0.8361, 0.6689, 0.5714], ["Ga", 0.8371, 0.173, 0.5715], ["N", 0.1694, 0.6725, 0.5586], ["N", 0.335, 0.0136, 0.558], ["N", 0.1646, 0.1656, 0.5542], ["N", 0.3311, 0.5088, 0.5546], ["N", 0.5019, 0.8439, 0.559], ["N", 0.506, 0.3355, 0.5555], ["N", 0.6583, 0.658, 0.5594], ["N", 0.831, 0.0006, 0.5583], ["N", 0.6742, 0.1796, 0.5583], ["N", 0.8403, 0.5035, 0.5592], ["N", 0.0015, 0.8339, 0.5576], ["N", 0.0102, 0.3384, 0.5602], ["Ga", 0.1663, 0.6666, 0.5187], ["Ga", 0.3332, 0.0019, 0.5182], ["Ga", 0.1667, 0.1666, 0.5161], ["Ga", 0.3329, 0.5014, 0.5163], ["Ga", 0.5002, 0.8348, 0.5186], ["Ga", 0.5015, 0.3331, 0.5168], ["Ga", 0.6656, 0.6651, 0.5187], ["Ga", 0.8326, 0.0004, 0.5183], ["Ga", 0.6679, 0.1691, 0.5185], ["Ga", 0.8346, 0.4999, 0.5191], ["Ga", 0.0003, 0.8328, 0.5179], ["Ga", 0.0021, 0.335, 0.5192], ["N", 0.0, 0.5, 0.5048], ["N", 0.1667, 0.8333, 0.5048], ["N", 0.0, 0.0, 0.5048], ["N", 0.1667, 0.3333, 0.5048], ["N", 0.3333, 0.6667, 0.5048], ["N", 0.3333, 0.1667, 0.5048], ["N", 0.5, 0.5, 0.5048], ["N", 0.6667, 0.8333, 0.5048], ["N", 0.5, 0.0, 0.5048], ["N", 0.6667, 0.3333, 0.5048], ["N", 0.8333, 0.6667, 0.5048], ["N", 0.8333, 0.1667, 0.5048], ["Ga", 0.0, 0.5, 0.465], ["Ga", 0.1667, 0.8333, 0.465], ["Ga", 0.0, 0.0, 0.465], ["Ga", 0.1667, 0.3333, 0.465], ["Ga", 0.3333, 0.6667, 0.465], ["Ga", 0.3333, 0.1667, 0.465], ["Ga", 0.5, 0.5, 0.465], ["Ga", 0.6667, 0.8333, 0.465], ["Ga", 0.5, 0.0, 0.465], ["Ga", 0.6667, 0.3333, 0.465], ["Ga", 0.8333, 0.6667, 0.465], ["Ga", 0.8333, 0.1667, 0.465], ["N", 0.1667, 0.6667, 0.4519], ["N", 0.3333, 1.0, 0.4519], ["N", 0.1667, 0.1667, 0.4519], ["N", 0.3333, 0.5, 0.4519], ["N", 0.5, 0.8333, 0.4519], ["N", 0.5, 0.3333, 0.4519], ["N", 0.6667, 0.6667, 0.4519], ["N", 0.8333, 1.0, 0.4519], ["N", 0.6667, 0.1667, 0.4519], ["N", 0.8333, 0.5, 0.4519], ["N", 0.0, 0.8333, 0.4519], ["N", 1.0, 0.3333, 0.4519], ["Ga", 0.1667, 0.6667, 0.4121], ["Ga", 0.3333, 1.0, 0.4121], ["Ga", 0.1667, 0.1667, 0.4121], ["Ga", 0.3333, 0.5, 0.4121], ["Ga", 0.5, 0.8333, 0.4121], ["Ga", 0.5, 0.3333, 0.4121], ["Ga", 0.6667, 0.6667, 0.4121], ["Ga", 0.8333, 1.0, 0.4121], ["Ga", 0.6667, 0.1667, 0.4121], ["Ga", 0.8333, 0.5, 0.4121], ["Ga", 0.0, 0.8333, 0.4121], ["Ga", 1.0, 0.3333, 0.4121], ["N", 0.0, 0.5, 0.3991], ["N", 0.1667, 0.8333, 0.3991], ["N", 0.0, 0.0, 0.3991], ["N", 0.1667, 0.3333, 0.3991], ["N", 0.3333, 0.6667, 0.3991], ["N", 0.3333, 0.1667, 0.3991], ["N", 0.5, 0.5, 0.3991], ["N", 0.6667, 0.8333, 0.3991], ["N", 0.5, 0.0, 0.3991], ["N", 0.6667, 0.3333, 0.3991], ["N", 0.8333, 0.6667, 0.3991], ["N", 0.8333, 0.1667, 0.3991], ["Ga", 0.0, 0.5, 0.3593], ["Ga", 0.1667, 0.8333, 0.3593], ["Ga", 0.0, 0.0, 0.3593], ["Ga", 0.1667, 0.3333, 0.3593], ["Ga", 0.3333, 0.6667, 0.3593], ["Ga", 0.3333, 0.1667, 0.3593], ["Ga", 0.5, 0.5, 0.3593], ["Ga", 0.6667, 0.8333, 0.3593], ["Ga", 0.5, 0.0, 0.3593], ["Ga", 0.6667, 0.3333, 0.3593], ["Ga", 0.8333, 0.6667, 0.3593], ["Ga", 0.8333, 0.1667, 0.3593], ["N", 0.1667, 0.6667, 0.3463], ["N", 0.3333, 1.0, 0.3463], ["N", 0.1667, 0.1667, 0.3463], ["N", 0.3333, 0.5, 0.3463], ["N", 0.5, 0.8333, 0.3463], ["N", 0.5, 0.3333, 0.3463], ["N", 0.6667, 0.6667, 0.3463], ["N", 0.8333, 1.0, 0.3463], ["N", 0.6667, 0.1667, 0.3463], ["N", 0.8333, 0.5, 0.3463], ["N", 0.0, 0.8333, 0.3463], ["N", 1.0, 0.3333, 0.3463], ["H", 0.3333, 1.0, 0.3256], ["H", 0.1667, 0.1667, 0.3256], ["H", 0.3333, 0.5, 0.3256], ["H", 0.5, 0.8333, 0.3256], ["H", 0.6667, 0.6667, 0.3256], ["H", 0.6667, 0.1667, 0.3256], ["H", 0.8333, 0.5, 0.3256], ["H", 0.0, 0.8333, 0.3256], ["H", 1.0, 0.3333, 0.3256], ["Ga", 0.0033, 0.4914, 0.9979], ["Ga", 0.1609, 0.8247, 0.0003], ["Ga", 0.0016, 0.9955, 0.9987], ["Ga", 0.1774, 0.3292, 0.9976], ["Ga", 0.3283, 0.662, 0.0022], ["Ga", 0.3312, 0.1637, 0.0068], ["Ga", 0.4952, 0.4987, 0.0086], ["Ga", 0.6556, 0.8247, 0.9997], ["Ga", 0.4961, 0.996, 0.9974], ["Ga", 0.6713, 0.3327, 0.9983], ["Ga", 0.829, 0.6622, 0.9966], ["Ga", 0.8325, 0.1603, 0.9968], ["N", 0.1609, 0.6605, 0.0139], ["N", 0.3311, 0.9961, 0.0129], ["N", 0.1644, 0.1618, 0.014], ["N", 0.3293, 0.4955, 0.0156], ["N", 0.4954, 0.8328, 0.0135], ["N", 0.5009, 0.3316, 0.0132], ["N", 0.666, 0.6632, 0.0134], ["N", 0.8302, 0.9923, 0.0114], ["N", 0.6653, 0.163, 0.0115], ["N", 0.8365, 0.4985, 0.0115], ["N", 0.9942, 0.827, 0.0126], ["N", 0.0039, 0.3244, 0.0111], ["Ga", 0.1646, 0.6652, 0.0529], ["Ga", 0.3334, 0.997, 0.0531], ["Ga", 0.1639, 0.1663, 0.0534], ["Ga", 0.3303, 0.4993, 0.0544], ["Ga", 0.4998, 0.8341, 0.0526], ["Ga", 0.502, 0.3327, 0.0542], ["Ga", 0.6701, 0.6694, 0.0534], ["Ga", 0.8332, 0.9998, 0.0515], ["Ga", 0.667, 0.1657, 0.0515], ["Ga", 0.8351, 0.501, 0.0514], ["Ga", 0.9987, 0.8324, 0.052], ["Ga", 0.0001, 0.3319, 0.0513], ["N", 0.0, 0.5, 0.0658], ["N", 0.1667, 0.8333, 0.0658], ["N", 0.0, 0.0, 0.0658], ["N", 0.1667, 0.3333, 0.0658], ["N", 0.3333, 0.6667, 0.0658], ["N", 0.3333, 0.1667, 0.0658], ["N", 0.5, 0.5, 0.0658], ["N", 0.6667, 0.8333, 0.0658], ["N", 0.5, 0.0, 0.0658], ["N", 0.6667, 0.3333, 0.0658], ["N", 0.8333, 0.6667, 0.0658], ["N", 0.8333, 0.1667, 0.0658], ["Ga", 0.0, 0.5, 0.1056], ["Ga", 0.1667, 0.8333, 0.1056], ["Ga", 0.0, 0.0, 0.1056], ["Ga", 0.1667, 0.3333, 0.1056], ["Ga", 0.3333, 0.6667, 0.1056], ["Ga", 0.3333, 0.1667, 0.1056], ["Ga", 0.5, 0.5, 0.1056], ["Ga", 0.6667, 0.8333, 0.1056], ["Ga", 0.5, 0.0, 0.1056], ["Ga", 0.6667, 0.3333, 0.1056], ["Ga", 0.8333, 0.6667, 0.1056], ["Ga", 0.8333, 0.1667, 0.1056], ["N", 0.1667, 0.6667, 0.1187], ["N", 0.3333, 1.0, 0.1187], ["N", 0.1667, 0.1667, 0.1187], ["N", 0.3333, 0.5, 0.1187], ["N", 0.5, 0.8333, 0.1187], ["N", 0.5, 0.3333, 0.1187], ["N", 0.6667, 0.6667, 0.1187], ["N", 0.8333, 1.0, 0.1187], ["N", 0.6667, 0.1667, 0.1187], ["N", 0.8333, 0.5, 0.1187], ["N", 0.0, 0.8333, 0.1187], ["N", 1.0, 0.3333, 0.1187], ["Ga", 0.1667, 0.6667, 0.1585], ["Ga", 0.3333, 1.0, 0.1585], ["Ga", 0.1667, 0.1667, 0.1585], ["Ga", 0.3333, 0.5, 0.1585], ["Ga", 0.5, 0.8333, 0.1585], ["Ga", 0.5, 0.3333, 0.1585], ["Ga", 0.6667, 0.6667, 0.1585], ["Ga", 0.8333, 1.0, 0.1585], ["Ga", 0.6667, 0.1667, 0.1585], ["Ga", 0.8333, 0.5, 0.1585], ["Ga", 0.0, 0.8333, 0.1585], ["Ga", 1.0, 0.3333, 0.1585], ["N", 0.0, 0.5, 0.1715], ["N", 0.1667, 0.8333, 0.1715], ["N", 0.0, 0.0, 0.1715], ["N", 0.1667, 0.3333, 0.1715], ["N", 0.3333, 0.6667, 0.1715], ["N", 0.3333, 0.1667, 0.1715], ["N", 0.5, 0.5, 0.1715], ["N", 0.6667, 0.8333, 0.1715], ["N", 0.5, 0.0, 0.1715], ["N", 0.6667, 0.3333, 0.1715], ["N", 0.8333, 0.6667, 0.1715], ["N", 0.8333, 0.1667, 0.1715], ["Ga", 0.0, 0.5, 0.2113], ["Ga", 0.1667, 0.8333, 0.2113], ["Ga", 0.0, 0.0, 0.2113], ["Ga", 0.1667, 0.3333, 0.2113], ["Ga", 0.3333, 0.6667, 0.2113], ["Ga", 0.3333, 0.1667, 0.2113], ["Ga", 0.5, 0.5, 0.2113], ["Ga", 0.6667, 0.8333, 0.2113], ["Ga", 0.5, 0.0, 0.2113], ["Ga", 0.6667, 0.3333, 0.2113], ["Ga", 0.8333, 0.6667, 0.2113], ["Ga", 0.8333, 0.1667, 0.2113], ["N", 0.1667, 0.6667, 0.2243], ["N", 0.3333, 1.0, 0.2243], ["N", 0.1667, 0.1667, 0.2243], ["N", 0.3333, 0.5, 0.2243], ["N", 0.5, 0.8333, 0.2243], ["N", 0.5, 0.3333, 0.2243], ["N", 0.6667, 0.6667, 0.2243], ["N", 0.8333, 1.0, 0.2243], ["N", 0.6667, 0.1667, 0.2243], ["N", 0.8333, 0.5, 0.2243], ["N", 0.0, 0.8333, 0.2243], ["N", 1.0, 0.3333, 0.2243], ["H", 0.3333, 1.0, 0.245], ["H", 0.1667, 0.1667, 0.245], ["H", 0.3333, 0.5, 0.245], ["H", 0.5, 0.8333, 0.245], ["H", 0.6667, 0.6667, 0.245], ["H", 0.6667, 0.1667, 0.245], ["H", 0.8333, 0.5, 0.245], ["H", 0.0, 0.8333, 0.245], ["H", 1.0, 0.3333, 0.245], ["N", 0.1107, 0.8943, 0.9023], ["O", 0.1568, 0.8226, 0.9636], ["O", 0.8109, 0.1343, 0.9598], ["O", 0.7983, 0.084, 0.7629], ["La", 0.2201, 0.1212, 0.6364], ["La", 0.9294, 0.3604, 0.8667], ["O", 0.6123, 0.503, 0.8961], ["La", 0.154, 0.276, 0.6991], ["O", 0.4736, 0.5906, 0.7946], ["O", 0.1696, 0.4806, 0.785], ["O", 0.6887, 0.2998, 0.7472], ["La", 0.0301, 0.7217, 0.6366], ["O", 0.6731, 0.9426, 0.8154], ["O", 0.4154, 0.7528, 0.8619], ["N", 0.368, 0.1485, 0.7906], ["O", 0.6459, 0.3673, 0.6101], ["O", 0.3231, 0.1812, 0.6822], ["O", 0.3118, 0.4662, 0.7332], ["Y", 0.8688, 0.1371, 0.8076], ["O", 0.2044, 0.8576, 0.6084], ["La", 0.9668, 0.0078, 0.7523], ["La", 0.2821, 0.9233, 0.7665], ["O", 0.0648, 0.6744, 0.7598], ["O", 0.8413, 0.3181, 0.818], ["Y", 0.1805, 0.564, 0.7459], ["O", 0.035, 0.0351, 0.6045], ["La", 0.2909, 0.347, 0.7739], ["O", 0.4131, 0.5655, 0.9195], ["O", 0.3117, 0.6289, 0.9669], ["O", 0.5971, 0.4729, 0.7203], ["La", 0.6476, 0.1643, 0.9322], ["O", 0.691, 0.2141, 0.8831], ["O", 0.9142, 0.0891, 0.7095], ["La", 0.5276, 0.2866, 0.8723], ["O", 0.9182, 0.1414, 0.8522], ["O", 0.8309, 0.1762, 0.6094], ["N", 0.5957, 0.7908, 0.7155], ["O", 0.4477, 0.2258, 0.9196], ["O", 0.0858, 0.2215, 0.6505], ["La", 0.815, 0.9393, 0.9395], ["La", 0.6762, 0.2078, 0.6366], ["La", 0.8178, 0.8564, 0.6899], ["O", 0.6182, 0.946, 0.914], ["O", 0.841, 0.6775, 0.6091], ["Y", 0.4882, 0.5692, 0.7011], ["O", 0.0283, 0.0126, 0.9618], ["O", 0.255, 0.3395, 0.9637], ["O", 0.6594, 0.1963, 0.6917], ["O", 0.65, 0.7147, 0.8579], ["O", 0.6721, 0.8133, 0.6088], ["O", 0.3689, 0.7725, 0.767], ["La", 0.1822, 0.9427, 0.6968], ["O", 0.1879, 0.161, 0.7381], ["O", 0.0878, 0.3282, 0.8992], ["La", 0.9996, 0.5925, 0.8069], ["O", 0.95, 0.5685, 0.8898], ["Y", 0.5224, 0.2484, 0.7151], ["La", 0.857, 0.0051, 0.6307], ["O", 0.8528, 0.9292, 0.8926], ["La", 0.19, 0.4482, 0.6324], ["La", 0.0733, 0.1282, 0.8824], ["O", 0.4685, 0.9842, 0.9601], ["La", 0.3391, 0.6828, 0.8133], ["La", 0.1987, 0.0464, 0.8216], ["La", 0.6959, 0.6486, 0.8133], ["La", 0.8162, 0.5982, 0.7433], ["O", 0.6137, 0.9752, 0.6516], ["O", 0.6195, 0.7927, 0.9633], ["La", 0.8472, 0.7144, 0.8791], ["O", 0.028, 0.5172, 0.6127], ["N", 0.327, 0.3398, 0.5978], ["La", 0.1914, 0.743, 0.8753], ["O", 0.5993, 0.414, 0.8328], ["O", 0.7792, 0.5236, 0.7873], ["Y", 0.4004, 0.8528, 0.6286], ["O", 0.503, 0.0532, 0.6076], ["O", 0.9548, 0.8251, 0.7208], ["N", 0.287, 0.8351, 0.6678], ["O", 0.2254, 0.6718, 0.9163], ["La", 0.5388, 0.4518, 0.9396], ["O", 0.0652, 0.1272, 0.7954], ["La", 0.4361, 0.5595, 0.8749], ["La", 0.6155, 0.5845, 0.6247], ["Y", 0.8163, 0.2192, 0.7263], ["La", 0.9949, 0.6442, 0.9365], ["La", 0.5044, 0.9284, 0.6938], ["O", 0.6482, 0.3361, 0.962], ["La", 0.6728, 0.942, 0.8657], ["O", 0.2826, 0.2002, 0.8584], ["O", 0.8044, 0.6553, 0.9593], ["O", 0.6598, 0.6435, 0.6671], ["Y", 0.4391, 0.7837, 0.9378], ["O", 0.1259, 0.5576, 0.8434], ["O", 0.0126, 0.475, 0.9607], ["La", 0.2306, 0.0237, 0.9384], ["O", 0.3503, 0.6537, 0.6081], ["O", 0.3978, 0.0179, 0.7251], ["N", 0.0275, 0.9172, 0.6605], ["O", 0.3143, 0.4859, 0.6711], ["La", 0.6047, 0.8237, 0.7634], ["O", 0.7848, 0.7714, 0.77], ["O", 0.9241, 0.7246, 0.8358], ["La", 0.6314, 0.2883, 0.7954], ["O", 0.02, 0.3923, 0.7213], ["O", 0.223, 0.8332, 0.8131], ["Y", 0.1866, 0.4608, 0.9369]]}, "definitions": "The barrier for holes is the channel's valence edge less the insulator's, and that for electrons is the insulator's conduction edge less the channel's. By our own rule, the glass's valence edge passes over one filled level for every 20 anions, which in oxides usually puts it 0.2 to 0.7 eV under the highest, and with nitrogen can put it further. Its conduction edge passes over up to as many empty levels that are spread over fewer than ten atoms.", "run_times": ["r²SCAN and HSE06 on the channel's crystal (4 atoms): 11 s on 16 vCPUs (Intel Xeon).", "melt, quench and vibrations of the glass with PET-MAD, 6 runs (97 atoms): 1,640 to 1,784 s each on 4 vCPUs (AMD EPYC).", "r²SCAN relaxation of the glass in the DFT code, 6 runs (97 atoms): 188 to 955 s each on 16 vCPUs (AMD EPYC, Intel Xeon).", "levels of the glass in the DFT code, once with HSE06 and twice with dielectric-dependent PBE0, 6 runs (97 atoms): 416 to 800 s each on 16 vCPUs (AMD EPYC, Intel Xeon).", "melt and quench of the insulator on the channel with PET-MAD, 10 runs (274 atoms): 851 to 2,939 s each on 16 vCPUs (AMD EPYC, Intel Xeon).", "r²SCAN relaxation of the stack in the DFT code, 10 runs (364 atoms): 649 to 2,013 s each on 16 vCPUs (AMD EPYC, Intel Xeon)."]}